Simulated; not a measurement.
{"formula": "MoO3", "space_group": "Pna2_1", "property": "electric field gradients and quadrupole couplings", "method": {"name": "r²SCAN", "program": "dft", "known_error": "In our tests on 74 crystals, 83 quadrupole couplings of various elements lay typically 10% from the measured ones, and within 25% four times in five, though small ones can be far off."}, "notes": ["The gradients are for atoms at rest. Vzz is the tensor's principal value of largest size. A coupling is the size of eQVzz/h, for the isotope's tabulated quadrupole moment Q (Stone, IAEA, INDC(NDS)-0833, 2021). A site's number counts its element's sites in the structure's order.", "The remaining notes are on the crystal's structure and ground state.", "The gap in r²SCAN is typically 20 to 30% too narrow, by our tests."], "values": {"sites": {"Mo": {"Vzz_1e21_V_per_m2": -9.14, "asymmetry": 0.7, "isotope": "95Mo", "quadrupole_coupling_size_MHz": 4.86, "highest_NQR_line_MHz": 1.35}, "O1": {"Vzz_1e21_V_per_m2": 6.64, "asymmetry": 0.14, "Vzz_axis": "along c", "isotope": "17O", "quadrupole_coupling_size_MHz": 4.11, "highest_NQR_line_MHz": 1.23}, "O2": {"Vzz_1e21_V_per_m2": 1.73, "asymmetry": 0.77, "Vzz_axis": "at 31° to its shortest bond (to Mo)", "isotope": "17O", "quadrupole_coupling_size_MHz": 1.07, "highest_NQR_line_MHz": 0.294}, "O3": {"Vzz_1e21_V_per_m2": -2.23, "asymmetry": 0.68, "Vzz_axis": "at 71° to its shortest bond (to Mo)", "isotope": "17O", "quadrupole_coupling_size_MHz": 1.38, "highest_NQR_line_MHz": 0.385}}}, "structure": {"cell": {"a": 5.587, "b": 5.423, "c": 7.163}, "sites": [["Mo", "4a", 0.0834, 0.006, 0], ["O", "4a", 0.0083, 0.9309, 0.2479], ["O", "4a", 0.1987, 0.2867, 0.4594], ["O", "4a", 0.2488, 0.271, 0.0362]], "relaxed_in": "r²SCAN", "starting_structure": "a calculated one from the Materials Project"}, "ground_state": {"method": "r²SCAN", "program": "dft", "energy_above_hull_meV_per_atom": 0, "magnetic_order": "none"}, "notes_on_the_results": {"notes": ["By Löwdin's projections, O1's p orbital along the axis of Vzz holds 1.50 electrons, and the two across it 1.67 each on average; O2's p orbital along the axis of Vzz holds 1.55 electrons, and the two across it 1.58 each on average; O3's p orbital along the axis of Vzz holds 1.61 electrons, and the two across it 1.55 each on average. These counts move charge from anions to cations, so they compare only between sites with like neighbours, and to about 0.03 electron. In our tests an imbalance of under 0.2 electron followed the gradient poorly.", "The remaining notes are on the crystal's structure and ground state.", "The crystal's relaxation began in space group Pc with 16 atoms in the primitive cell, and ended within 0.03 Å of the higher symmetry of space group Pna2_1."]}, "run_times": {"this_property": ["r²SCAN single point with electric field gradients (16 atoms, 200 k-points): 19 s on 4 vCPUs (AMD EPYC).", "r²SCAN single point (16 atoms, 200 k-points): 34 s on 4 vCPUs (Intel Xeon).", "Together these used 3.5 vCPU-minutes."]}}